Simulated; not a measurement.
{"formula": "PaHfMoO6", "space_group": "P-31c", "property": "relaxed structure and formation energy", "method": {"name": "r²SCAN+U (U = 2.7 eV on Mo)", "program": "our DFT code", "known_error": "On oxides and halides with a U in our tests, it missed measured formation enthalpies by 0.03 eV per atom and volumes by 1% on average."}, "notes": ["A learned potential took the relaxation's first steps, and DFT finished it. No distortion of lower symmetry was looked for, except any that an order of spins or orbitals brings, so the crystal may be unstable against one.", "The values with spin–orbit coupling rest on a further run, with no atom moved and the spins started along c. All the others leave it out. With Pa to Cm we haven't tested the coupling's effect on the formation energy against measurement, and it can differ much between functionals and between programs.", "The hull is built from a list of measured and predicted phases of these elements, in the same method. Most of those were relaxed by a learned potential and then loosely by DFT, which in a few left the potential's cell as it was.", "The energies of the metals with a U, and of O₂, F₂ and Cl₂, each have a shift that is fitted to measured formation enthalpies.", "Through its 6 O, Pa shares edges with 3 Hf, and corners with 6 Mo. Through its 6 O, Hf shares edges with 3 Pa, and corners with 6 Mo. Through its 6 O, Mo shares corners with 6 Pa and 6 Hf.", "Our list of phases has no other structure of this formula, so none was compared.", "Few compounds of Pa have been made, so a missing competing phase is likelier than usual.", "In r²SCAN+U, our DFT code puts Mo₂O₃, of which our lists have no measured sample, 0.2 eV per Mo below a mixture of Mo and MoO₂, with the metal at its fitted energy. VASP, whose U acts on other orbitals, puts it 0.1 eV above. So the energy of a reaction in which trivalent Mo changes its valence is unsure by a few tenths of an eV per Mo, which can bear on the energy above the hull. The U also works against Mo–Mo bonds, and removes the pairs of MoO₂'s measured structure.", "Protactinium has no stable isotope, so this crystal is radioactive.", "The gap in r²SCAN+U may be too narrow, but a U on Mo or W can also open a gap in a crystal that is really a metal.", "r²SCAN+U can choose the wrong magnetic order, or give one to a crystal that really has none."], "structure": {"cell": {"a": 5.593, "c": 8.717}, "sites": [["Pa", "2c", "1/3", "2/3", 0.25], ["Hf", "2d", "2/3", "1/3", 0.25], ["Mo", "2b", 0, 0, 0], ["O", "12i", 0.0134, 0.3424, 0.6291]], "relaxed_in": "r²SCAN+U (U = 2.7 eV on Mo)", "before_relaxation": {"source": "a calculated one from the Alexandria database", "space_group": "P-31c", "cell": {"a": 5.625, "c": 8.91}, "sites": [["Pa", "2c", "1/3", "2/3", 0.25], ["Hf", "2d", "2/3", "1/3", 0.25], ["Mo", "2b", 0, 0, 0], ["O", "12i", 0.0132, 0.3443, 0.6307]]}}, "values": {"formation_energy_eV_per_atom": -3.207, "energy_above_hull_meV_per_atom": 165, "band_gap_eV": 2.6, "gap_is_direct": false, "least_direct_gap_eV": 2.66, "density_g_per_cm3": 8.46, "volume_Å3_per_atom": 13.12, "magnetic_order": "antiferromagnetic", "kind_of_order_is_decided_in_this_method": true, "net_moment_μB_per_formula_unit": 0.0, "formation_energy_with_spin_orbit_eV_per_atom": -3.218, "band_gap_with_spin_orbit_eV": 2.54, "dimensions_of_bonding": 3, "is_polar": false, "nearest_neighbours_Å": {"Hf–O": 2.09, "Mo–O": 2.19, "Pa–O": 2.19}, "neighbours": {"Pa": "6 O at 2.19 Å [PaO₆ octahedron, angles 80 to 99°]", "Hf": "6 O at 2.09 Å [HfO₆ octahedron, angles 82 to 97°]", "Mo": "6 O at 2.19 Å [MoO₆ octahedron, angles 84 to 96°]", "O": "1 Hf at 2.09 Å, 1 Pa at 2.19 Å and 1 Mo at 2.19 Å"}, "shortest_distances_of_other_pairs_Å": {"Pa–Hf": 3.23, "Pa–Mo": 3.9, "Hf–Mo": 3.9}, "lowest_mixture_of_other_formulas": [{"formula": "Pa2O5", "space_group": "R-3m", "share_of_atoms": 0.389, "formation_energy_eV_per_atom": -3.954, "structure_is_from": "our own calculations"}, {"formula": "HfO2", "space_group": "P2_1/c", "share_of_atoms": 0.333, "formation_energy_eV_per_atom": -3.9, "structure_is_from": "the Materials Project"}, {"formula": "Mo2O3", "space_group": "R-3c", "share_of_atoms": 0.278, "formation_energy_eV_per_atom": -1.926, "structure_is_by_analogy": true}], "energy_above_that_mixture_meV_per_atom": 165}, "notes_on_the_results": {"notes": ["The formation energy is relative to tetragonal Pa, hcp Hf, Mo's fitted energy and O₂'s fitted energy.", "Occupations of the d shells' natural orbitals, out of 1 for each spin, with U = 2.7 eV on Mo: Mo, majority 0.98 × 3, 0.28 × 2 and minority 0.23 × 2, 0.08 × 3.", "The band gap is indirect, from a point near k = (0.66, −0.31, 0.4) to L. The least direct gap lies at a point near k = (0.64, −0.28, 0.43). Here k is in the reciprocal axes of the conventional cell."]}, "run_times": {"relaxation_and_ground_state": ["The learned potential PET-MAD, first guess at the structure, which DFT may not use (18 atoms): 18 s on 4 vCPUs (AMD EPYC).", "Our DFT code, r²SCAN+U single point, 10 runs: from 16 s (18 atoms, 24 k-points, light settings) to 65 s (36 atoms, 12 k-points, spin-polarised, light settings) on 4 vCPUs (Intel Xeon), summing to 6.4 min.", "Our DFT code, r²SCAN+U single point, 3 runs (spin-polarised): from 21 s (18 atoms, 245 k-points) to 2.1 min (72 atoms, 16 k-points, light settings) on 16 vCPUs, summing to 3.1 min.", "Our DFT code, r²SCAN+U relaxation (18 atoms, 48 k-points, spin-polarised, 5 steps): 67 s on 16 vCPUs (Intel Xeon).", "Our DFT code, r²SCAN+U single point with band energies, 3 runs (18 atoms, 245 k-points, spin-polarised): from 24 s (bands at 21 k-points) to 60 s (bands at 75 k-points) on 16 vCPUs, summing to 1.9 min.", "Our DFT code, r²SCAN+U single point with band energies (18 atoms, 24 k-points, bands at 15 k-points, spin-polarised): 48 s on 4 vCPUs (Intel Xeon).", "Our DFT code, r²SCAN+U+SOC single point with band energies (18 atoms, 24 k-points, bands at 15 k-points): 51 s on 16 vCPUs (AMD EPYC).", "Together these used 2.4 vCPU-hours."]}}